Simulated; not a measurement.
{"formula": "GdScGe", "space_group": "I4/mmm", "property": "phonon-limited electrical resistivity", "method": {"name": "Harmonic phonons and their coupling to each spin's electrons by linear response in PBEsol, without spin–orbit coupling, and then the Boltzmann equation with the spins held in the ground state's order, whose result our own script scales to the converged plasma energies", "program": "dft", "known_error": "It leaves out magnons and disorder of the spins, and in our tests it gave 0.24 to 0.79 times the measured resistivities of seven magnets that are ordered at 300 K, and Fe's current a polarisation of 21%, against 77% measured in a film (arXiv:2412.20531), but no crystal in those tests has f electrons among its bands. Those tests had a wider smearing, of Methfessel and Paxton's kind, than this run, whose Gaussian of 0.05 eV we haven't tested against measurements."}, "notes": ["The mesh of phonons stands for a supercell 12 Å wide.", "The resistivity that is given without an axis is the inverse of the conductivity's mean over directions, any mean free path is a mean too, and each plasma energy a root mean square.", "Magnons and disorder of the spins are left out. They add to the resistivity and mix the two spins' currents, the more so the nearer the ordering temperature is, which isn't calculated here. PBEsol treats the f electrons of Gd as ordinary band electrons, which is wrong where they are nearly localised.", "A magnet's phonons are interpolated plainly, with no correction from the mesh for the Fermi surface, which can put λ a fifth or more off.", "These numbers are for spins that are held in order, which can itself make directions differ. If the real crystal orders only below 300 K, or not at all, then at 300 K its current isn't polarised, and any disordered moments may scatter more than the phonons do.", "It's in PBEsol since we don't run r²SCAN's linear response on magnets.", "The remaining notes are on the crystal's structure and ground state.", "A real form can lie above another if it is made at high pressure or temperature. DFT can also misrank two forms, as r²SCAN puts rutile above anatase, and hcp Co above bcc.", "r²SCAN can choose the wrong magnetic order in a metal."], "caution": "Some of these results are doubtful; see the notes after them.", "structure": {"cell": {"a": 4.25, "c": 15.673}, "sites": [["Gd", "4e", 0, 0, 0.1782], ["Sc", "4c", 0, 0.5, 0], ["Ge", "4e", 0, 0, 0.3753]], "relaxed_in": "r²SCAN", "starting_structure": "a calculated one from the Materials Project"}, "values": {"resistivity_300K_microohm_cm": 77, "resistivity_by_axis_300K_microohm_cm": {"a": 57, "c": 260}, "current_weighted_mean_free_path_300K_nm": 3.6, "currents_spin_polarisation_towards_the_majority_percent": -4, "largest_size_of_that_polarisation_along_any_direction_percent": 76, "carriers_by_spin": {"majority": {"plasma_energy_eV": 1.9, "states_at_fermi_level_per_eV_per_atom": 0.47, "electron_phonon_coupling_lambda": 0.5, "transport_electron_phonon_coupling": 0.57}, "minority": {"plasma_energy_eV": 1.3, "states_at_fermi_level_per_eV_per_atom": 0.27, "electron_phonon_coupling_lambda": 0.22, "transport_electron_phonon_coupling": 0.25}}}, "measured": ["The measured Curie temperature is 349 K (Couillaud et al., Intermetallics, 2011)."], "ground_state": {"method": "r²SCAN", "program": "dft", "energy_above_hull_meV_per_atom": 21, "magnetic_order": "ferromagnetic"}, "notes_on_the_results": {"notes": ["The values aren't for the structure given, but for the one to which it relaxes again in PBEsol, where its volume is 3.4% smaller. The moments within its atoms' spheres are 4% below the ground state's, and its net moment is 7.82 μB per formula unit, against the ground state's 8.05.", "The current is shared between the spins by Ziman's formula, as if only phonons scattered, and no collision flipped a spin. Its polarisation is then −4% in the mean over directions, and runs from −13% to +76% with the direction.", "Any mean free path isn't scaled to the converged plasma energies, and its convergence wasn't checked. With an eighth of the points on the mesh for the Fermi surface, the resistivity differs by up to 1%. For a spin that carries much of the current, the density of states on the mesh for the Fermi surface is 3% above the converged one, so λ is probably about as much too high. The phonons' own mesh wasn't refined. The phonons were calculated directly at none of the wavevectors that would double the primitive cell, so an instability there could be missed.", "The remaining notes are on the crystal's structure and ground state.", "The crystal lies 21 meV per atom above another structure of this formula, one from our own calculations in space group Pnma."]}, "run_times": {"this_property": ["PBEsol single point, 2 runs (6 atoms, spin-polarised): 7 s (64 k-points) and 24 s (800 k-points) on 4 vCPUs (AMD EPYC).", "PBEsol relaxation (6 atoms, 288 k-points, spin-polarised, 6 steps): 21 s on 4 vCPUs (AMD EPYC).", "PBEsol DFPT electron–phonon coupling with its ground state and Boltzmann resistivity (6 atoms, 1,125 k-points, 9-point q-mesh, 4,608-point fine k- and q-mesh, spin-polarised): 1.9 h on 60 vCPUs (Intel Xeon).", "Together these used 111 vCPU-hours."]}}